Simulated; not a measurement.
{"formula": "YRhPdSi2", "space_group": "I-4m2", "property": "Bader charges", "method": {"name": "r²SCAN, with Bader's analysis of the density", "program": "our DFT code", "known_error": "In our tests on over 100 crystals, our DFT code's and VASP's mean charges of an element differed by 0.01 e in the median, and by about 0.3 e at most, in perchlorates, where our DFT code's match a calculation with all the electrons."}, "notes": ["A Bader charge is not an oxidation state: in a salt it's usually smaller, and in an alloy it also counts how the atoms share the space.", "Our own script averages the atoms' charges, and gives any maximum of the density on a bond between two like atoms of a non-metal or metalloid to those atoms.", "Electrons between the atoms, as in an electride, count as an atom's unless the density has a maximum there."], "structure": {"cell": {"a": 4.062, "c": 10.013}, "sites": [["Y", "2a", 0, 0, 0], ["Rh", "2c", 0, 0.5, 0.25], ["Pd", "2d", 0, 0.5, 0.75], ["Si", "4e", 0, 0, 0.3824]], "relaxed_in": "r²SCAN", "starting_structure": "a calculated one from the Open Quantum Materials Database"}, "values": {"mean_charges_e": {"Y": 1.77, "Rh": -0.97, "Pd": -0.86, "Si": 0.03}, "mean_basin_volumes_Å3": {"Y": 14.8, "Rh": 19.1, "Pd": 18.4, "Si": 15.2}}, "ground_state": {"method": "r²SCAN", "program": "our DFT code", "energy_above_hull_meV_per_atom": 36, "magnetic_order": "none"}, "run_times": {"this_property": ["Our DFT code, r²SCAN single point with Bader charges (5 atoms, 1,125 k-points): 21 s on 4 vCPUs (AMD EPYC)."]}}